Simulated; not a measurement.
{"formula": "EuV(PO4)2", "space_group": "C2/m", "property": "Mössbauer parameters", "of": {"nucleus": "151Eu"}, "method": {"name": "r²SCAN", "program": "dft", "known_error": "In our tests its isomer shifts missed 26 measured ones by 1.3 mm/s on average, of a range of 14."}, "notes": ["The parameters are for atoms at rest. Velocities are for the γ ray of 21.54 keV. They are calculated without the U, on the structure and in the magnetic order that r²SCAN+U gave. The coupling is eQVzz, for the ground level's tabulated quadrupole moment Q of +903 mb (Stone, IAEA, INDC(NDS)-0833, 2021).", "The isomer shift is against EuF₃, from the density at the nucleus by a straight line that is fitted to the measured shifts of 26 sites. It spreads the shifts of Eu(II) about half as widely again as they are measured. For Eu(III) it has held only in oxides and a fluoride. Beside Cl and Br, r²SCAN left that ion partly divalent, and its shift 4 mm/s too low. We haven't compared this nucleus's calculated couplings with measured ones.", "Spin–orbit coupling is left out, which can move the gradients at and beside Eu. In our tests it moved some heavy elements' by next to nothing, and Bi's in Bi₂Se₃ by over half.", "The gradients are those of the magnetic state, whose order, uneven filling of the orbitals or slight distortion can give a site a gradient or an asymmetry that the structure's symmetry forbids.", "In a metal, Eu that is really trivalent or of intermediate valence can come out too nearly divalent, with a shift that is several mm/s too low.", "The remaining notes are on the crystal's structure and ground state.", "r²SCAN can make the volume of a compound of divalent Eu 5% too small. It also binds trivalent Eu too weakly, by about 0.6 eV for each Eu atom beyond its usual error, in our test against measurement.", "r²SCAN+U can choose the wrong magnetic order, or give one to a crystal that really has none."], "caution": "The crystal's structure or ground state is in some doubt; see the notes after the results.", "values": {"sites": {"Eu": {"isomer_shift_mm_per_s": -6.7, "quadrupole_coupling_mm_per_s": null}}}, "structure": {"cell": {"a": 7.902, "b": 5.222, "c": 7.153, "beta": 93.96}, "sites": [["Eu", "2a", 0, 0, 0], ["V", "2c", 0, 0, 0.5], ["P", "4i", 0.3675, 0, 0.7235], ["O", "4i", 0.2348, 0, 0.5573], ["O", "4i", 0.2981, 0, 0.9164], ["O", "8j", 0.0229, 0.2556, 0.2918]], "relaxed_in": "r²SCAN+U (U = 1 eV on V)", "starting_structure": "a calculated one from the Alexandria database"}, "ground_state": {"method": "r²SCAN+U", "program": "dft", "energy_above_hull_meV_per_atom": 9, "magnetic_order": "ferromagnetic", "kind_of_order_is_decided_in_this_method": false}, "notes_on_the_results": {"notes": ["At Eu the calculation gives a quadrupole coupling eQVzz of −24.88 mm/s, from Vzz = −19.8 at 37° to its shortest bond (to O) and η = 0.24, with Vzz in 10²¹ V/m².", "No quadrupole coupling is given as a value, since the f shell isn't half full, and this calculation can't be relied on for which of its orbitals are filled.", "No hyperfine field is given, since in our tests at Eu and Gd its contact part was 3 to 8 times the whole measured field.", "The remaining notes are on the crystal's structure and ground state.", "The crystal lies 9 meV per atom above another structure of this formula, one built by analogy with a form of SrTiP₂O₈, in space group C2/c.", "Its Eu has a moment of about 6 μB, which marks it as trivalent, or nearly so. The real trivalent ion has no moment in its ground state, since its orbital moment, which is left out here, cancels its spin. r²SCAN+U also puts its one empty majority-spin 4f level at or just above the Fermi level, which closes any real gap or makes it far too narrow.", "The magnetic order is undecided, since the lowest states are too close to rank with confidence.", "The electrons with a U may settle in several states, and this is the lowest that a search found in this cell.", "The ground state's Fermi level lies about 0.1 eV below a gap of about 0.9 eV, with 1 hole between them for every 12 atoms. r²SCAN puts europium's filled 4f states too high, which often closes a gap, and then makes its magnetic order unreliable. In that functional the crystal's electrons nearly fill whole bands, so the real one may well be a semiconductor."]}, "run_times": {"this_property": ["r²SCAN single point (12 atoms, 64 k-points, spin-polarised): 48 s on 4 vCPUs (Intel Xeon).", "r²SCAN single point (12 atoms, 675 k-points, spin-polarised): 86 s on 16 vCPUs (Intel Xeon).", "r²SCAN single point with electric field gradients, 2 runs (12 atoms, spin-polarised): 66 s (675 k-points) and 2.9 min (1,280 k-points) on 16 vCPUs (Intel Xeon).", "Together these used 91 vCPU-minutes."]}}